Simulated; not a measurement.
{"formula": "KLiAg2Cl6", "space_group": "P1", "property": "relaxed structure and formation energy", "method": {"name": "r²SCAN+rVV10", "program": "dft"}, "notes": ["The hull is built from a list of measured and predicted phases of these elements, in the same method. Most of those were relaxed by a learned potential and then loosely by DFT, which in a few left the potential's cell as it was.", "In our tests the cohesive energies of 22 transition metals missed by 0.4 eV per atom on average, and a compound carries its elements' errors in proportion.", "A label such as Ag1 counts that element's sites, in the structure's order.", "The formation energy is relative to bcc K, bcc Li, fcc Ag and Cl₂ molecules.", "Our list of phases has no other structure of this formula, so none was compared."], "caution": "Some of these results are doubtful; see the notes after them.", "values": {"formation_energy_eV_per_atom": -1.22, "energy_above_hull_meV_per_atom": 40, "cohesive_energy_eV_per_atom": 2.9, "band_gap_eV": 0.0, "states_at_fermi_level_per_eV_per_atom": 0.1, "unenhanced_sommerfeld_coefficient_mJ_per_K2_per_mol_of_atoms": 0.23, "density_g_per_cm3": 3.23, "volume_Å3_per_atom": 24.4, "magnetic_order": "none", "dimensions_of_bonding": 3, "is_polar": true, "nearest_neighbours_Å": {"Ag–Cl": 2.41, "Li–Cl": 2.47, "K–Cl": 3.01}, "neighbours": {"K": "8 Cl at 3.01 to 3.64 Å [1 more Cl at 3.81 Å]", "Li": "5 Cl at 2.47 to 2.80 Å", "Ag1 and Ag2": "6 Cl (4 at 2.41 to 2.50 and 2 at 2.86 to 2.94 Å) [AgCl₆ octahedron, uneven bonds, angles 77 to 102°]", "Cl1": "2 Ag at 2.47 and 2.50 Å (146° apart) and 2 K at 3.21 and 3.64 Å", "Cl2 and Cl3": "2 Ag (1 at 2.41 to 2.42 and 1 at 2.89 to 2.94 Å), 1 Li at 2.47 to 2.49 Å and 1 K at 3.01 to 3.27 Å", "Cl4": "2 Ag at 2.45 and 2.93 Å, 1 Li at 2.52 Å and 2 K at 3.12 and 3.58 Å", "Cl5": "2 Ag at 2.43 and 2.45 Å (168° apart), 1 Li at 2.80 Å and 1 K at 3.09 Å", "Cl6": "2 Ag at 2.42 and 2.86 Å, 1 Li at 2.51 Å and 1 K at 3.45 Å"}, "shortest_distances_of_other_pairs_Å": {"Li–Ag": 3.32}, "lowest_mixture_of_other_formulas": [{"formula": "KAgCl3", "space_group": "Pnma", "share_of_atoms": 0.5, "formation_energy_eV_per_atom": -1.326, "structure_is_from": "Alexandria"}, {"formula": "Ag3Cl5", "space_group": "C2/m", "share_of_atoms": 0.267, "formation_energy_eV_per_atom": -0.621, "structure_is_by_analogy": true}, {"formula": "LiCl", "space_group": "Fm-3m", "share_of_atoms": 0.2, "formation_energy_eV_per_atom": -2.126, "structure_is_from": "the Materials Project"}, {"formula": "Cl2", "space_group": "Cmce", "share_of_atoms": 0.033, "formation_energy_eV_per_atom": -0.207, "structure_is_from": "the Materials Project"}], "energy_above_that_mixture_meV_per_atom": 40}, "structure": {"cell": {"a": 6.676, "b": 6.83, "c": 6.787, "alpha": 63.65, "beta": 67.52, "gamma": 65}, "sites": [["K", "1a", 0, 0, 0], ["Li", "1a", 0.424, 0.6985, 0.4309], ["Ag", "1a", 0.3182, 0.2634, 0.1851], ["Ag", "1a", 0.8085, 0.7284, 0.6991], ["Cl", "1a", -0.031, 0.4671, 0.0328], ["Cl", "1a", 0.0536, 0.9657, 0.5537], ["Cl", "1a", 0.1893, 0.5223, 0.3904], ["Cl", "1a", 0.4751, 0.9576, 0.0228], ["Cl", "1a", 0.5959, 0.0152, 0.4185], ["Cl", "1a", 0.5899, 0.4867, 0.771]], "relaxed_in": "r²SCAN+rVV10", "before_relaxation": {"source": "a calculated one from the Alexandria database", "space_group": "P1", "cell": {"a": 6.797, "b": 7.016, "c": 7.033, "alpha": 64.57, "beta": 71.38, "gamma": 65.96}, "sites": [["K", "1a", 0, 0, 0], ["Li", "1a", 0.4373, 0.7117, 0.4276], ["Ag", "1a", 0.3413, 0.2636, 0.1808], ["Ag", "1a", 0.8467, 0.7146, 0.6795], ["Cl", "1a", 0.0013, 0.4595, 0.0144], ["Cl", "1a", 0.0801, 0.9425, 0.5653], ["Cl", "1a", 0.2276, 0.5267, 0.3604], ["Cl", "1a", 0.4746, 0.9643, 0.038], ["Cl", "1a", 0.6213, 0.0106, 0.4124], ["Cl", "1a", 0.6275, 0.4874, 0.7435]]}}, "notes_on_the_results": {"notes": ["DFT reaches this structure both by itself and after a learned potential has taken the relaxation's first steps. No distortion of lower symmetry was looked for, except any that an order of spins or orbitals brings, so the crystal may be unstable against one.", "The states at the Fermi level are averaged over about 0.1 eV. Its bands overlap so little that this average may be what gives it most of them, so they and the Sommerfeld coefficient are only rough.", "Through its 5 Cl, Li shares a face with 1 Ag, edges with 2 Ag, and corners with 3 Ag. Through its 6 Cl, Ag1 shares a face with 1 Li, and corners with 2 Li and 6 Ag (Ag–Cl–Ag 130 to 168°). Through its 6 Cl, Ag2 shares edges with 2 Li, and corners with 1 Li and 6 Ag (Ag–Cl–Ag 130 to 168°). That count leaves out K.", "No lower state came from starting with parallel or opposed spins.", "It has no gap, as the valence and conduction bands overlap, by at least 0.08 eV.", "Its bands, in r²SCAN+rVV10, touch or overlap only slightly, and that functional can close a real gap."], "on_the_method": {"known_error": "On compounds with a large volume per atom in our tests, it missed measured formation enthalpies by 0.06 eV per atom and volumes by 1.7% on average. Its competing phases and elements may have used any of our builds. Put on one zero, their energies agreed within 0.13 meV per atom in nine of ten, but about one magnetic run in fifty ended in another state."}}, "run_times": {"relaxation_and_ground_state": ["The learned potential PET-MAD, first guess at the structure, which DFT may not use (10 atoms): 15 s on 4 vCPUs (AMD EPYC).", "r²SCAN+rVV10 single point, 9 runs: from 10 s (10 atoms, 80 k-points, spin-polarised, light settings) to 31 s (20 atoms, 40 k-points, spin-polarised, light settings) on 16 vCPUs, summing to 3.2 min.", "r²SCAN+rVV10 single point, 4 runs (10 atoms): from 21 s (80 k-points, light settings) to 43 s (36 k-points, spin-polarised) on 4 vCPUs (Intel Xeon), summing to 1.8 min.", "r²SCAN+rVV10 relaxation, 3 runs (10 atoms): from 9 s (36 k-points, 6 steps) to 57 s (150 k-points, 6 steps) on 16 vCPUs (Intel Xeon), summing to 77 s.", "r²SCAN+rVV10 single point with band energies, 2 runs (10 atoms, 210 k-points): 20 s (bands at 37 k-points) and 66 s (bands at 502 k-points) on 16 vCPUs (Intel Xeon).", "Together these used 1.7 vCPU-hours."]}}